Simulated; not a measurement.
{"formula": "LiLaZn2Ge2", "space_group": "P-3m1", "property": "orbital make-up of the electronic states", "method": {"name": "r²SCAN, with Löwdin's projections of the states", "program": "our DFT code", "known_error": "In our tests on 61 crystals, our DFT code and VASP agreed within 0.05 eV on a centre and 1 point on a share nine times in ten, but another choice of orbitals often changes a share by 10 to 60% of itself, and typically moves a centre by 0.1 eV, or by 0.3 for an early metal's d and 0.7 for a metal's p."}, "notes": ["Our DFT code projects the states on free atoms' orbitals, made orthogonal by Löwdin's method, and our own script averages over energy, so counts and shares are approximate.", "A shell's centre is the mean energy of the middle 80% of its filled states, over all its element's atoms, and its marks are the means around their 10% and 90% points. Its count includes its share of the bonds, so a formally empty shell has one too.", "In our tests against measurement (in arXiv:1505.05245 and arXiv:2007.11150), r²SCAN put the d states of Zn and Cd 1.6 to 3.2 eV too high.", "Energies are from the Fermi level, and states are counted down to −12 eV, or −17 for La 5d, Zn 3d, Ge 4s and Ge 4p. A shell may have gaps between its marks, so its centre is a mean and needn't be a level. Weight in a distant band can pull a mark far out, and the centre too.", "Densities of states are of both spins, and are converged to about 5%, except beside narrow peaks and in dips. Those at the Fermi level are averaged over about 0.1 eV, so beside a steep edge they take in its tail.", "The rest of the states lies in shells that aren't named, such as most elements' outer s, or in no orbital, as between the atoms. Most metals' empty p shells aren't projected on, so their neighbours' counts and shares take in part of that weight.", "The d shell of La is wide enough to take in part of the neighbours' states, so its weight in the filled states and at the Fermi level can be too high.", "The f shell of La is empty in the free atom, so its count is mixed in from other states, and its weight in the filled states and at the Fermi level depends much on the projection."], "values": {"filled_shells": {"La 5d": {"electrons_per_atom": 2.3, "centre_eV": -2.75, "lower_mark_eV": -8.0, "upper_mark_eV": -0.8}, "La 4f": {"electrons_per_atom": 0.2, "centre_eV": -1.62, "lower_mark_eV": -5.2, "upper_mark_eV": -0.3}, "Zn 3d": {"electrons_per_atom": 10.0, "centre_eV": -7.86, "lower_mark_eV": -8.1, "upper_mark_eV": -7.5}, "Ge 4s": {"electrons_per_atom": 1.5, "centre_eV": -8.83, "lower_mark_eV": -10.2, "upper_mark_eV": -4.6}, "Ge 4p": {"electrons_per_atom": 3.7, "centre_eV": -2.74, "lower_mark_eV": -5.8, "upper_mark_eV": -1.0}}, "states_at_the_fermi_level_per_eV_per_atom": 0.1, "mean_states_per_eV_per_atom_in_ranges_from_the_fermi_level": {"−1.5 to 0 eV": 0.3, "−0.3 to 0 eV": 0.087, "0 to 0.3 eV": 0.13, "0 to 1.5 eV": 0.37}, "shares_at_the_fermi_level_percent": {"Ge 4p": 46, "La 5d": 30, "La 4f": 10, "Zn 3d": 1, "Ge 4s": 1, "the rest": 11}, "states_at_the_fermi_level_per_eV_per_atom_of_its_element": {"La 5d": 0.19, "La 4f": 0.063, "Zn 3d": 0.004, "Ge 4s": 0.003, "Ge 4p": 0.14}}, "structure": {"cell": {"a": 4.282, "c": 7.187}, "sites": [["Li", "1a", 0, 0, 0], ["La", "1b", 0, 0, 0.5], ["Zn", "2d", "1/3", "2/3", 0.1622], ["Ge", "2d", "1/3", "2/3", 0.7666]], "relaxed_in": "r²SCAN", "starting_structure": "a guess, made by putting other elements into another crystal's structure, and relaxing or resizing it with learned potentials"}, "ground_state": {"method": "r²SCAN", "program": "our DFT code", "energy_above_hull_meV_per_atom": 0, "magnetic_order": "none"}, "notes_on_the_results": {"notes": ["Within 1.5 eV of the Fermi level the density of states, per eV and atom and averaged over about 0.1 eV, is highest (0.83) at +1.40 eV. Within 1.5 eV of the Fermi level it is lowest (0.085) at −0.15 eV."]}, "run_times": {"this_property": ["Our DFT code, r²SCAN single point with density of states (6 atoms, 500 k-points, 2,916-point k-mesh for the density of states): 6 s on 16 vCPUs (AMD EPYC)."]}}